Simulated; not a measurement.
{"formula": "Nb4AlC3", "space_group": "P6_3/mmc", "property": "Bader charges", "method": {"name": "r²SCAN, with Bader's analysis of the density", "program": "our DFT code", "known_error": "In our tests on over 100 crystals, our DFT code's and VASP's mean charges of an element differed by 0.01 e in the median, and by about 0.3 e at most, in perchlorates, where our DFT code's match a calculation with all the electrons."}, "notes": ["Sites are numbered by element in the order of the structure's list, and are given only where an element's atoms differ by 0.05 e or more.", "A Bader charge is not an oxidation state: in a salt it's usually smaller, and in an alloy it also counts how the atoms share the space.", "Our own script averages the atoms' charges, and gives any maximum of the density on a bond between two like atoms of a non-metal or metalloid to those atoms.", "Electrons between the atoms, as in an electride, count as an atom's unless the density has a maximum there."], "values": {"mean_charges_e": {"Nb": 1.44, "Al": -0.27, "C": -1.83}, "charges_of_unlike_sites_e": {"Nb1": 1.07, "Nb2": 1.81}, "mean_basin_volumes_Å3": {"Nb": 12.8, "Al": 18.6, "C": 11.3}}, "structure": {"cell": {"a": 3.142, "c": 24.278}, "sites": [["Nb", "4e", 0, 0, 0.157], ["Nb", "4f", "1/3", "2/3", 0.0552], ["Al", "2c", "1/3", "2/3", 0.25], ["C", "2a", 0, 0, 0], ["C", "4f", "1/3", "2/3", 0.6083]], "relaxed_in": "r²SCAN", "starting_structure": "a calculated one from the Materials Project"}, "ground_state": {"method": "r²SCAN", "program": "our DFT code", "energy_above_hull_meV_per_atom": 10, "magnetic_order": "none"}, "run_times": {"this_property": ["Our DFT code, r²SCAN single point with Bader charges (16 atoms, 512 k-points): 23 s on 4 vCPUs (AMD EPYC)."]}}